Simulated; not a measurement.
{"fragment": "CH3CCH3", "formula": "C3H6", "face": "C54-TiSi₂(131)", "about": "Part of a network of reactions for the thermal atomic layer deposition of TiSi2 on itself. The slab was cut from the crystal at rev-vdW-DF2's lattice (a = 4.805, b = 8.267, c = 8.541 Å), and is 7.5 Å thick, with its lowest 50% of atoms held and Si and Ti outermost. In rev-vdW-DF2 its surface energy is 10% above that of the lowest face that was tried, (111), at chemical potentials midway between those of the film's equilibria with its two neighbouring solids. In rev-vdW-DF2's tests of this slab with Cl, CO and an adatom, a finer k-mesh than the energies' moved an energy of adsorption by up to 0.01 eV (0.8%), a wider cell (where the site was the same) by 0.008 eV (0.5%), and more held layers by 0.01 eV (0.7%), where the percentages are of those energies' mean size. By rev-vdW-DF2's static energies this ending would take up more Si even at the film's Si-poor limit, so a lone fragment here binds to a face that would probably be partly covered. The film is taken to be this form of the crystal, though it may grow in another, or be amorphous.", "method": "Plane-wave PAW DFT. rev-vdW-DF2 made the structures and vibrations, from starts that learned potentials proposed, and r²SCAN+rVV10, optB88-vdW and RPBE are single points on those structures. optB88-vdW is close kin to rev-vdW-DF2, so their agreement shows little, and RPBE has no dispersion, so it binds large fragments too weakly. A star marks what is adsorbed. Each fragment is alone in its cell on a clean face, where a film that grows is crowded and rough. Energies are electronic, with no zero-point energy unless they say so. The slab is Ti24Si48, with its lowest 36 atoms held, in a cell of 1.11 nm² by 25 Å, with a dipole correction. Its k-mesh is 2×2 shifted for structures and 3×3 shifted for energies, which are extrapolated from a Gaussian smearing of 0.2 eV. Each energy had a search for lower electronic states. rev-vdW-DF2's also tested for a magnet, and the other methods have spin only where it found one. Free molecules and solids were relaxed in rev-vdW-DF2 too, in cells and meshes of their own, and each method has one cutoff for them and the slab. Atoms count as bonded within 1.22 times the sum of their covalent radii plus 0.1 Å, and hollows of different stacking aren't told apart. Wavenumbers are with the slab held still, so by the reduced mass the stretch of a bond to one of its atoms is too low, by up to about half where that atom is much the lighter.", "search": "The learned potential PET-MAD relaxed 112 starts, which were made by docking it at random sites. It then tried 64 changes to the lowest. Another learned potential relaxed 144 more starts. DFT relaxed 4 of the proposed structures.", "known_errors": ["Against 9 binding energies of H, O and small molecules on Ru, Rh and Ir, derived from measurements, the mean absolute error was 0.33 eV (29% of the mean size) in rev-vdW-DF2, 0.49 (43%) in r²SCAN+rVV10, 0.33 (29%) in optB88-vdW and 0.29 (25%) in RPBE. In rev-vdW-DF2, all of them were too strong. RPBE's error is mostly that of NH₃ and two alkanes, which it binds too weakly or not at all. In rev-vdW-DF2, 7 differences between them of over 0.2 eV (0.61 on average) were 25% off, and 100% had the right sign. So rev-vdW-DF2 missed our pass mark (0.2 eV and 25%, with differences under 50% off and 85% right in sign). Trends between faces are barely tested. No measured case had a halogen, a precursor or a large ligand, or was on Mo or a compound.", "A random 75 early fragments were searched again, about three times as hard and from another seed. In rev-vdW-DF2 that found a state over 0.1 eV lower (3% of a mean formation energy) in 6 of them, by at most 0.8 eV. The larger ones among them had had about 50 to 65 starts on PET-MAD, where later ones have 112."], "formation_energy_eV": {"reaction": "3 CH4(g) → CH3CCH3* + 3 H2(g)", "rev-vdW-DF2": 1.6, "r²SCAN+rVV10": 1.81, "optB88-vdW": 1.64, "RPBE": 2.87, "range": "1.27 eV, 64% of their mean size (0.21 eV without RPBE)", "signs": "agree"}, "in_rev-vdW-DF2": {"bonded": "C to 1 Ti (×2); H to 1 Ti (×2); C to 1 Si and 2 Ti", "bonds_to_the_slab_Å": {"C1–Ti(s)": [2.41], "H3–Ti(s)": [2.01], "C5–Si(s)": [1.9], "C5–Ti(s)": [2.29, 2.3], "C6–Ti(s)": [2.55], "H7–Ti(s)": [2.1]}, "own_bonds_Å": {"C1–H2": 1.1, "C1–H3": 1.14, "C1–H4": 1.1, "C1–C5": 1.53, "C5–C6": 1.52, "C6–H7": 1.13, "C6–H8": 1.1, "C6–H9": 1.11}, "bader_charge_e": -1.13, "bader_charges_e": {"C1": -0.06, "H2": 0.03, "H3": -0.04, "H4": 0.04, "C5": -1.06, "C6": -0.03, "H7": -0.04, "H8": 0.01, "H9": 0.02}, "work_function_eV": {"clean": 4.38, "with_it": 3.85}, "d_band_centre_of_the_bonded_atoms_when_clean_eV": 1.09, "largest_move_of_a_slab_atom_Å": 0.19, "wavenumbers_cm-1": "126 152 196 239 275 311 337 398 491 871 930 983 1011 1068 1130 1322 1339 1373 1392 1483 1547 2573 2629 2898 2913 2960 2966", "poses_and_their_eV_above_it_on_the_structures_mesh": [["C to 1 Ti (×2); H to 1 Ti (×2); C to 1 Si and 2 Ti", 0.0], ["C to 1 Ti; H to 1 Ti; C to 1 Si and 1 Ti", 0.05], ["C to 2 Si", 0.37]], "structure_Å": "C1 0.00 0.00 2.15; H2 -0.83 -0.30 2.81; H3 -0.29 0.98 1.66; H4 0.84 0.35 2.78; C5 0.41 -1.16 1.25; C6 0.48 -2.45 2.05; H7 0.49 -3.40 1.46; H8 -0.39 -2.54 2.74; H9 1.42 -2.52 2.63; Ti(s) -0.90 0.18 -0.08; Ti(s) 0.00 -2.65 -0.45; Si(s) 1.79 -0.78 -0.01"}, "run_times": ["a search for a fragment's poses with the learned potential PET-MAD (81 atoms): 312 s on 16 vCPUs (Intel Xeon).", "relaxations with a learned potential, and not DFT (81 atoms): 26 s on one shared H100.", "rev-vdW-DF2 relaxation of a slab, 5 runs (72 to 81 atoms): 31 to 171 s each on 16 vCPUs (AMD EPYC, Intel Xeon).", "rev-vdW-DF2 single point on a slab, with a search for lower electronic states, 4 runs (72 to 81 atoms): 14 to 344 s each on 16 vCPUs (AMD EPYC).", "r²SCAN+rVV10 single point on a slab, with a search for lower electronic states, 2 runs (72 to 81 atoms): 104 to 141 s each on 16 vCPUs (AMD EPYC, Intel Xeon).", "optB88-vdW single point on a slab, with a search for lower electronic states, 2 runs (72 to 81 atoms): 31 to 32 s each on 16 vCPUs (AMD EPYC).", "RPBE single point on a slab, with a search for lower electronic states, 2 runs (72 to 81 atoms): 37 to 40 s each on 16 vCPUs (Intel Xeon).", "rev-vdW-DF2 force constants of an adsorbate by finite differences in the DFT code, 2 runs (81 atoms): 328 to 911 s each on 16 vCPUs (AMD EPYC, Intel Xeon)."]}